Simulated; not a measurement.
{"conductor": "Rh (fcc)", "boundary": "Σ9 (771)/(-5-57)[1-10] asymmetric tilt boundary", "disorientation_deg": 38.9, "series": ["The resistance of grain boundaries in Rh (fcc): the misorientation of the (114) twin, on other planes through [1-10]", "The resistance of the Σ9 (771)/(-5-57)[1-10] asymmetric tilt boundary in cubic conductors"], "method": "Landauer transmission at zero bias between two semi-infinite perfect crystals, from plane-wave PAW DFT in our DFT code, in r²SCAN, PBEsol and LAK (the meta-GGA of Lebeda, Aschebrock and Kümmel), all on one structure. The junction's potential comes from a slab of 142 atoms, with about 15 Å or more of each crystal, k-points that span 38 Å or more, a Gaussian smearing of 0.1 eV and no search for lower electronic states. The program then solved that slab again with Fermi–Dirac occupations at 300 K, on k-points that it chose for an error of 1% in the resistance (300 inequivalent ones in r²SCAN, where the table of runs counts the first run's). Each crystal's potential comes from a bulk run of its own. The plane waves fade out smoothly around 450 eV in r²SCAN, 360 eV in PBEsol and 570 eV in LAK. The conductance per area, G, is averaged over the electrons' energies at 300 K, with the atoms at rest, and is summed over 334 inequivalent k-points in r²SCAN, which the program refined. With G₁ and G₂ the perfect crystals' ballistic conductances, the specific resistance is 1/G − (1/G₁ + 1/G₂)/2, a formula that takes the arriving electrons' directions to be randomised. 1 fΩ m² is 10⁻¹⁵ Ω m².", "structure_found_by": "The clean boundary is flat, ordered and at 0 K. 6,025 trials on interatomic potentials, ranked by the learned potential PET-MAD, proposed its forms. r²SCAN relaxed the best in a periodic bicrystal, whose boundaries are about 12 Å apart, and this is the lowest that ended soundly, or the simplest that ties with it. It was then set between two perfect crystals at r²SCAN's lattice, which were held at the offset of that bicrystal's grains, and r²SCAN relaxed the 25 Å between them again, in a slab with about 7 Å or more of each.", "tests": "On 15 ordered grain boundaries in 11 conductors, 25 Å of each crystal in the slab changed the resistance by at most 0.5%. Relaxing a region about 10 Å thicker around each of those boundaries changed its resistance by at most 2%. As a second code, SIESTA with TBtrans repeated 200 of our smaller ordered boundaries in PBEsol, on the same structures and by the same formula. Of those, 95 had a guest, and 183 were drawn at random. It gave no result on 2 more. Our DFT code's whole resistance differed from SIESTA's by a median 1.3%, and by at most 20%.", "lab_check": "This method missed its lab check. As a share of what measured polycrystals show for each boundary crossed, which is itself uncertain by up to twofold, the median resistance of clean coincidence boundaries was about 90% in Al, 20% in Cu and 20% in Ni. Against less certain measurements it was about 50% in Au and 80% in Mo. Aluminium's coherent twin resisted 9 times as much as in its one measurement, in each of two programs. Earlier studies by this method missed too, as real boundaries in bulk metals resisted more than the calculated ones.", "results": {"r²SCAN": {"specific_resistance_fOhm_m2": 0.416, "conductance_per_fOhm_m2": 1.169, "perfect_crystal's_ballistic_conductance_per_fOhm_m2": {"lower grain": 2.31, "upper grain": 2.24}, "percent_of_channels_reflected": {"lower grain": 49.5, "upper grain": 47.8}, "percent_that_must_reflect_for_want_of_a_channel_at_the_same_wavevector_of_this_cell": {"lower grain": 6.0, "upper grain": 3.0}, "program's_estimate_of_the_k_sum's_error_in_the_conductance_percent": 0.9}, "PBEsol": {"specific_resistance_fOhm_m2": 0.423, "conductance_per_fOhm_m2": 1.155, "perfect_crystal's_ballistic_conductance_per_fOhm_m2": {"lower grain": 2.3, "upper grain": 2.22}, "percent_of_channels_reflected": {"lower grain": 49.7, "upper grain": 48.1}, "percent_that_must_reflect_for_want_of_a_channel_at_the_same_wavevector_of_this_cell": {"lower grain": 6.0, "upper grain": 3.0}, "program's_estimate_of_the_k_sum's_error_in_the_conductance_percent": 0.8}, "LAK": {"specific_resistance_fOhm_m2": 0.403, "conductance_per_fOhm_m2": 1.194, "perfect_crystal's_ballistic_conductance_per_fOhm_m2": {"lower grain": 2.34, "upper grain": 2.26}, "percent_of_channels_reflected": {"lower grain": 49.0, "upper grain": 47.2}, "percent_that_must_reflect_for_want_of_a_channel_at_the_same_wavevector_of_this_cell": {"lower grain": 6.0, "upper grain": 3.0}, "program's_estimate_of_the_k_sum's_error_in_the_conductance_percent": 0.8}}, "range_across_methods_as_percent_of_their_mean": 4.9, "resistivity_that_one_such_boundary_across_a_line_every_10_nm_would_add_uOhm_cm": {"r²SCAN": 4.16, "PBEsol": 4.23, "LAK": 4.03}, "copper_calculated_likewise": {"boundary": "Σ9 (771)/(-5-57)[1-10] asymmetric tilt boundary", "specific_resistance_fOhm_m2": {"r²SCAN": 0.21, "PBEsol": 0.207, "LAK": 0.217}, "this_boundary's_over_that": {"r²SCAN": 2.0, "PBEsol": 2.0, "LAK": 1.9}}, "the_boundary": {"about": "In r²SCAN, for the clean boundary in the periodic bicrystal. A bond joins atoms within 3.24 Å. An atom is disturbed if its neighbours lie, as a root mean square, over a tenth of the shortest bond from their places in either grain.", "lattice_constants_A": [3.801, 3.801, 3.801], "energy_J_m2": 1.287, "excess_volume_A3_per_A2": 0.27, "repeat's_area_A2": 35.9, "the_boundary's_plane_is": "no mirror or glide plane", "disturbed_atoms_per_nm2": 36.2, "net_bonds_missing_per_nm2": 25.0, "shortest_distances_A": {"bicrystal": {"Rh–Rh": 2.37}, "bulk": {"Rh–Rh": 2.69}}}, "its_electrons": {"method": "r²SCAN", "percent_reflected_at_0.15_eV_below_the_Fermi_level_at_it_and_0.15_eV_above": [49, 49, 48], "least_and_most_Bader_charge_e": {"between_the_crystals": {"Rh": [-0.03, 0.03]}, "in_the_lower_crystal": {"Rh": 0.0}}}, "structure": {"repeat_in_the_plane_A": [[2.6874, 0.0, 0.0], [-1.3437, 13.3699, 0.0]], "lower_crystal": {"fills_the_heights_below_A": 0.108, "vectors_A": [[-2.6874, 0.0, 0.0], [-1.3437, -13.3699, 0.0], [0.0, -3.7814, 0.382]], "atoms_A": [["Rh", 1.344, 1.891, 6.029]]}, "atoms_between_A": [["Rh", 1.344, 5.129, 0.292], ["Rh", 1.344, 1.35, 0.675], ["Rh", 0.0, 10.942, 1.055], ["Rh", 0.0, 7.16, 1.448], ["Rh", 0.0, 3.381, 1.827], ["Rh", 1.344, 12.966, 2.213], ["Rh", 1.344, 9.186, 2.59], ["Rh", 1.344, 5.403, 2.971], ["Rh", 1.344, 1.617, 3.341], ["Rh", 0.0, 11.207, 3.728], ["Rh", 0.0, 7.428, 4.117], ["Rh", 0.0, 3.644, 4.498], ["Rh", 1.344, 13.233, 4.89], ["Rh", 1.344, 9.456, 5.269], ["Rh", 1.344, 5.68, 5.653], ["Rh", 1.344, 1.895, 6.02], ["Rh", 0.0, 11.473, 6.409], ["Rh", 0.0, 7.699, 6.792], ["Rh", 0.0, 3.921, 7.16], ["Rh", 0.0, 0.129, 7.543], ["Rh", 1.344, 9.703, 7.937], ["Rh", 1.344, 5.951, 8.316], ["Rh", 1.344, 2.159, 8.676], ["Rh", 0.0, 11.73, 9.073], ["Rh", 0.0, 7.937, 9.499], ["Rh", 0.0, 4.231, 9.83], ["Rh", 0.0, 0.409, 10.226], ["Rh", 1.344, 9.96, 10.615], ["Rh", 1.344, 6.178, 11.085], ["Rh", 1.344, 2.504, 11.241], ["Rh", 0.0, 11.975, 11.656], ["Rh", 0.0, 8.226, 12.12], ["Rh", 0.0, 4.365, 12.588], ["Rh", 1.344, 1.347, 13.306], ["Rh", 1.344, 12.553, 13.741], ["Rh", 0.0, 10.27, 13.841], ["Rh", 1.344, 7.99, 14.337], ["Rh", 0.0, 5.739, 14.691], ["Rh", 1.344, 3.439, 14.898], ["Rh", 0.0, 1.137, 15.529], ["Rh", 0.0, 12.175, 15.956], ["Rh", 1.344, 9.897, 16.207], ["Rh", 0.0, 7.604, 16.62], ["Rh", 1.344, 5.305, 16.953], ["Rh", 0.0, 3.028, 17.32], ["Rh", 1.344, 0.722, 17.798], ["Rh", 1.344, 11.783, 18.188], ["Rh", 0.0, 9.498, 18.514], ["Rh", 1.344, 7.203, 18.902], ["Rh", 0.0, 4.911, 19.247], ["Rh", 1.344, 2.622, 19.637], ["Rh", 0.0, 0.317, 20.073], ["Rh", 0.0, 11.388, 20.456], ["Rh", 1.344, 9.094, 20.807], ["Rh", 0.0, 6.8, 21.188], ["Rh", 1.344, 4.51, 21.56], ["Rh", 0.0, 2.219, 21.941], ["Rh", 0.0, 13.283, 22.351], ["Rh", 1.344, 10.978, 22.732], ["Rh", 0.0, 8.684, 23.104], ["Rh", 1.344, 6.391, 23.481], ["Rh", 0.0, 4.096, 23.859], ["Rh", 1.344, 1.803, 24.242], ["Rh", 1.344, 12.877, 24.63]], "upper_crystal": {"fills_the_heights_above_A": 24.824, "vectors_A": [[2.6874, 0.0, 0.0], [1.3437, 13.3699, 0.0], [-1.3437, -2.2958, 0.382]], "atoms_A": [["Rh", 0.0, 9.499, 18.521]]}}, "run_times": ["r²SCAN relaxation between two leads, in our DFT code (100 atoms): 14 s on one H200.", "r²SCAN transmission in our DFT code (142 atoms): 1,469 s on one H200.", "PBEsol transmission in our DFT code (142 atoms): 565 s on one H200.", "LAK transmission in our DFT code (142 atoms): 2,353 s on one H200."]}